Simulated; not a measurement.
{"formula": "Hf9Re4Fe", "space_group": "P6_3/mmc", "property": "magnetic ground state among collinear orders", "method": {"name": "r²SCAN", "program": "dft", "known_error": "On metals of V to Ni other than oxides and halides in our tests, it told rightly whether a magnet has a net moment or is an antiferromagnet in 82 of 96, made strong magnets' net moments 14% too large on average, and gave moments to 13 of 22 that have no magnetic order. Its competing phases and elements may have used any of our builds. Put on one zero, their energies agreed within 0.13 meV per atom in nine of ten, but about one magnetic run in fifty ended in another state."}, "notes": ["The moments are spins alone, and a site's is that within a sphere whose radius is about 0.4 of its atom's shortest bond.", "The values with spin–orbit coupling rest on a further run, with no atom moved and the spins started along c. All the others leave it out.", "Plain r²SCAN's moments in the antiferromagnetic metals that we tested were about right where the measured ones are large, but 1 to 2 μB too high where those are about 2 μB or less. Plain r²SCAN also gives moments, small or large, to many metals that have no magnetic order."], "caution": "Some of these results are doubtful; see the notes after them.", "values": {"magnetic_order": "antiferromagnetic", "kind_of_order_is_decided_in_this_method": false, "net_moment_μB_per_formula_unit": 0.0, "site_moments_μB": {"Fe": [0.31, -0.31]}, "with_spin_orbit": {"sizes_of_spin_moments_μB": {"Fe": 0.32}}, "without_it_on_the_same_k_points": {"sizes_of_spin_moments_μB": {"Fe": 0.32}}}, "structure": {"cell": {"a": 8.545, "c": 8.424}, "sites": [["Hf", "6h", 0.5402, 0.0804, 0.25], ["Hf", "12k", 0.2002, 0.4004, 0.0591], ["Re", "2a", 0, 0, 0], ["Re", "6h", 0.89, 0.78, 0.25], ["Fe", "2c", "1/3", "2/3", 0.25]], "relaxed_in": "r²SCAN", "starting_structure": "a calculated one from the Materials Project"}, "ground_state": {"method": "r²SCAN", "program": "dft", "energy_above_hull_meV_per_atom": 0}, "notes_on_the_results": {"notes": ["The magnetic order is undecided, since the lowest states are too close to rank with confidence. The values are for one of them. Spins are opposed in all of the Fe–Fe pairs at 6.49 Å and in none at 8.42 Å. The spins form alternating (001) layers, 4.2 Å apart. DFT often gives a metal weak moments that the real one lacks, so this one's may not be real.", "This is the lowest state found from five collinear starts. With the two compared states relaxed and with the full k-points, this state lies 0.2 meV per Fe below the state without moments."]}}